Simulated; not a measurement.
{"formula": "C11H11NO4", "space_group": "P-1", "property": "spin–orbit splittings at the band edges", "method": {"name": "r²SCAN with spin–orbit coupling", "program": "dft", "known_error": "In our tests on 11 semiconductors with no atom heavier than tellurium, r²SCAN's split-off energies were typically 5% under the measured ones (in Carrier and Wei, arXiv:cond-mat/0403409), while its gaps are usually too narrow, and its spin splittings have had only one test against measurement (Sakano et al., arXiv:1205.3005)."}, "notes": ["The bands, and so the gap, were made self-consistent with spin–orbit coupling, with no atom moved.", "The crystal has an inversion, which with time reversal keeps every level twofold, so no band's spins are split.", "Coordinates of k are in the reciprocal axes of the conventional cell.", "The remaining notes are on the crystal's structure and ground state.", "In a crystal of molecules, the gap in r²SCAN+rVV10 was typically 35 to 45% narrower than by G₀W₀ in our tests."], "values": {"r²SCAN_gap_without_the_coupling_eV": 2.29, "r²SCAN_gap_with_the_coupling_eV": 2.29, "valence_top_at": "near k = (0, 0.42, 0.17)", "conduction_bottom_at": "near k = (0.25, 0.21, 0.08)", "valence_spin_splitting_meV": 0, "valence_spin_splitting_coefficient_α_eV_Å": 0, "conduction_spin_splitting_meV": 0, "conduction_spin_splitting_coefficient_α_eV_Å": 0}, "structure": {"cell": {"a": 6.506, "b": 7.769, "c": 9.5, "alpha": 75.56, "beta": 87.7, "gamma": 78.25}, "sites": [["C", "2i", 0.1804, 0.3605, 0.2301], ["C", "2i", 0.1793, 0.3517, 0.376], ["C", "2i", 0.2116, 0.2031, 0.0249], ["C", "2i", 0.2138, 0.2008, 0.1813], ["C", "2i", 0.2074, 0.1647, 0.631], ["C", "2i", 0.2103, 0.1825, 0.4792], ["C", "2i", 0.2382, 0.9949, 0.723], ["C", "2i", 0.2474, 0.0247, 0.4253], ["C", "2i", 0.2774, 0.8366, 0.6715], ["C", "2i", 0.2854, 0.8495, 0.522], ["C", "2i", 0.3104, 0.6536, 0.7749], ["H", "2i", 0.06, 0.1799, -0.0042], ["H", "2i", 0.1593, 0.4888, 0.1496], ["H", "2i", 0.1569, 0.4756, 0.4129], ["H", "2i", 0.1837, 0.2855, 0.672], ["H", "2i", 0.2334, 0.3345, 0.9593], ["H", "2i", 0.2343, 0.9775, 0.8397], ["H", "2i", 0.2753, 0.9243, 0.239], ["H", "2i", 0.3351, 0.0967, 0.0014], ["H", "2i", 0.3219, 0.7357, 0.0525], ["H", "2i", 0.3496, 0.5987, 0.5629], ["H", "2i", 0.4449, 0.6647, 0.199], ["O", "2i", 0.2929, 0.6389, 0.9079], ["O", "2i", 0.3267, 0.7048, 0.468], ["O", "2i", 0.3327, 0.7618, 0.1472], ["O", "2i", 0.3543, 0.5179, 0.7164], ["N", "2i", 0.2475, 0.0412, 0.279]], "relaxed_in": "r²SCAN+rVV10", "starting_structure": "a measured one from the Crystallography Open Database"}, "ground_state": {"method": "r²SCAN+rVV10", "program": "dft", "energy_above_hull_meV_per_atom": 146, "magnetic_order": "none"}, "notes_on_the_results": {"notes": ["Without the coupling, neither edge is a threefold level that lies clear of the other bands, so no split-off energy is given."]}, "run_times": {"this_property": ["r²SCAN single point, 2 runs (54 atoms): 7 s (24 k-points) and 16 s (96 k-points) on 16 vCPUs (AMD EPYC).", "r²SCAN single point with band energies, 2 runs (54 atoms, 24 k-points): 18 s (bands at 92 k-points) and 19 s (bands at 75 k-points) on 16 vCPUs.", "r²SCAN+SOC single point with band energies (54 atoms, 24 k-points, with a search for the band edges over many further k-points): 22 s on 16 vCPUs (AMD EPYC).", "Together these used 22 vCPU-minutes."]}}